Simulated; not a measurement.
{"formula": "BaPt2Sb2", "space_group": "P4/nmm", "property": "optical response and colour of a metal", "method": {"name": "r²SCAN", "program": "dft", "known_error": "In our tests on 21 metals, its reflectance near 633 nm missed the measured one by 4 percentage points in the median, but by 19 to 28 in copper, TiN and AuAl₂, and in an earlier test by 38 in VN."}, "notes": ["The spectrum is that of independent particles, without local fields or spin–orbit coupling. The free electrons' damping isn't calculated, but taken as 0.1 eV. The transitions between bands are smeared by 0.1 eV, and their lifetimes, which would smooth peaks and dips, are left out.", "A reflectance is a flat surface's at normal incidence, and the colour is that of its mirror reflection in daylight. They and ε are means over polarisations. The film is free-standing and has that mean ε, and the sunlight is AM1.5G. The sphere is far smaller than the wavelength, and a value for a range is a mean over photon energy.", "The lowest plasmon is taken as the first energy at which ε₁ rises through zero with an ε₂ under 2, or under 5 if that zero is sharp. The strongest peak of energy loss can lie far higher. Over 8 eV ε₁ often grazes zero, so the plasmon can be many eV wide, and another zero could have counted. Its energy hasn't been tested against measurement."], "structure": {"origin_choice": 2, "cell": {"a": 4.797, "c": 10.578}, "sites": [["Ba", "2c", 0.25, 0.25, 0.2446], ["Pt", "2a", 0.75, 0.25, 0], ["Pt", "2c", 0.25, 0.25, 0.6188], ["Sb", "2b", 0.75, 0.25, 0.5], ["Sb", "2c", 0.25, 0.25, 0.8772]], "relaxed_in": "r²SCAN", "starting_structure": "a guess, made by putting other elements into another crystal's structure, and relaxing or resizing it with learned potentials"}, "values": {"unscreened_plasma_energy_of_free_electrons_eV": 4.26, "least_unscreened_plasma_energy_over_polarisations_eV": 2.31, "polarisation_of_plasmon_and_onset": "across c", "lowest_plasmon_eV": 12.24, "interband_onset_eV": null, "reflectance_percent": {"450 nm": 37, "550 nm": 46, "633 nm": 53, "650 nm": 53}, "permittivity_at_633_nm": {"ε1": -3.3, "ε2": 13}, "interband_ε2": {"0.5 eV": 42, "0.75 eV": 27, "1 eV": 25, "1.25 eV": 22, "1.5 eV": 16, "2 eV": 12, "3 eV": 8.3, "5 eV": 7.9}, "plasmonic_quality_−ε1/ε2_at_633_nm": 0.26, "colour_CIELAB": {"L*": 74, "a*": 3, "b*": 10, "C*": 10}, "sunlight_absorbed_by_an_opaque_piece_percent": 44, "daylight_through_a_10_nm_film_percent": 39, "width_of_hyperbolic_range_eV": 0.0, "absorption_of_a_small_sphere_in_water_um2_per_um3": {"400 to 700 nm": 23, "700 to 1350 nm": 7.7}, "mean_interband_ε2_from_800_to_2500_nm": 24}, "ground_state": {"method": "r²SCAN", "program": "dft", "energy_above_hull_meV_per_atom": 8, "magnetic_order": "none"}, "notes_on_the_results": {"notes": ["The free electrons' plasma energy is 4.26 eV (5.0 across c and 2.3 along c). The plasmon is given for light polarised across c, where the crystal conducts best. That polarisation's ε₁ first rises through zero at 3.33 eV, but with an ε₂ of 7.4 that is too damped to count as a plasmon. The lowest zero that is sharp, or has little loss, is the plasmon at 12.24 eV.", "Up to 8 eV, the mean ε₂ of the transitions between bands has a local peak of 8.3 at 5.4 eV. For light polarised across c, the ε₂ of the transitions between bands is already over 1 at 0.3 eV, the lowest energy that is looked at, so no onset is given. A clear window, in which it stays under 1 just above the plasmon, is looked for only where the plasmon lies under 5 eV.", "At 633 nm, depending on the polarisation, it reflects 52% across c and 55% along c, a contrast of 3 points.", "The absorption of a small sphere of it in water has no strong, clear peak between 0.5 and 5 eV. The sphere's plasmon needs ε₁ near −3.5 and a small ε₂.", "From 2.29 eV to 3.32 eV, ε₁ is negative for one polarisation and positive for another, and that is the widest of several such stretches. But to count as hyperbolic it has to be larger in size than ε₂ in both, and no such range is 0.05 eV wide. Within that stretch it comes nearest at 2.46 eV, where ε is −2.3 + 10i across c and 1.1 + 5.1i along c.", "The remaining notes are on the crystal's structure and ground state.", "The crystal lies 8 meV per atom above another structure of this formula, one from our own calculations in space group C2/m."]}, "run_times": {"this_property": ["r²SCAN single point with independent-particle optics (10 atoms, 256 k-points, 128-point k-mesh for the optics, 176 bands, k·p interpolation between the k-points): 2.2 min on 4 vCPUs (AMD EPYC)."]}}